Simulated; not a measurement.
{"formula": "La4Co3", "space_group": "R-3m", "property": "electric field gradients and quadrupole couplings", "method": {"name": "r²SCAN", "program": "dft", "known_error": "In our tests on 74 crystals, none a known magnet or with a U, 83 quadrupole couplings lay typically 10% from the measured ones, but small ones can be far off, and in four salts with nearly degenerate d orbitals Fe's Mössbauer splittings were mostly 1.6 to 3 times too large."}, "notes": ["The gradients are for atoms at rest. Vzz is the tensor's principal value of largest size. A coupling is the size of eQVzz/h, for the isotope's tabulated quadrupole moment Q (Stone, IAEA, INDC(NDS)-0833, 2021). A site's number counts its element's sites in the structure's order.", "The gradients are those of the magnetic state, whose order, uneven filling of the orbitals or slight distortion can give a site a gradient or an asymmetry that the structure's symmetry forbids. Where it makes a site's atoms differ, the largest is given. An NQR line leaves out the hyperfine field of that order, which would split it.", "The remaining notes are on the crystal's structure and ground state.", "r²SCAN puts the magnetic metals Cr, Fe and Co too low in energy beside many of their compounds, so one that has been made can seem unstable, most of all where that element is among its competing phases.", "r²SCAN can give a metal moments that are too large, or that the real one lacks, and can choose the wrong order."], "caution": "Some of these results are doubtful; see the notes after them.", "structure": {"cell": {"a": 5.005, "c": 24.282}, "sites": [["La", "6c", 0, 0, 0.1254], ["La", "6c", 0, 0, 0.3764], ["Co", "3a", 0, 0, 0], ["Co", "6c", 0, 0, 0.2514]], "relaxed_in": "r²SCAN", "starting_structure": "a guess, made by putting other elements into a known structure and scaling its cell"}, "values": {"sites": {"La1": {"Vzz_1e21_V_per_m2": -5.83, "asymmetry": 0.21, "isotope": "139La", "quadrupole_coupling_size_MHz": 29.0, "highest_NQR_line_MHz": 6.19}, "La2": {"Vzz_1e21_V_per_m2": 5.2, "asymmetry": 0.12, "isotope": "139La", "quadrupole_coupling_size_MHz": 25.9, "highest_NQR_line_MHz": 5.54}, "Co1": {"Vzz_1e21_V_per_m2": -1.46, "asymmetry": 0.34, "Vzz_axis": "at 59° to its shortest bond (to La)", "isotope": "59Co", "quadrupole_coupling_size_MHz": 14.8, "highest_NQR_line_MHz": 3.14}, "Co2": {"Vzz_1e21_V_per_m2": -0.6, "asymmetry": 0.58, "Vzz_axis": "at 42° to its shortest bond (to La)", "isotope": "59Co", "quadrupole_coupling_size_MHz": 6.1, "highest_NQR_line_MHz": 1.26}}}, "ground_state": {"method": "r²SCAN", "program": "dft", "energy_above_hull_meV_per_atom": 145, "magnetic_order": "antiferromagnetic"}, "notes_on_the_results": {"notes": ["By Löwdin's projections, Co1's d orbitals hold 7.80 electrons, and dxy + dx²−y² − (dxz + dyz)/2 − dz² is −0.05, with z along the axis of Vzz; Co2's d orbitals hold 7.84 electrons, and dxy + dx²−y² − (dxz + dyz)/2 − dz² is −0.03, with z along the axis of Vzz. These counts move charge from anions to cations, so they compare only between sites with like neighbours, and to about 0.03 electron. A positive imbalance makes Vzz more positive, but uneven p orbitals, which aren't counted, often outweigh it.", "At La1 and La2, a coarser mesh of k-points may change the gradient by up to a quarter, or by 0.04 × 10²¹ V/m² where it is small.", "The remaining notes are on the crystal's structure and ground state.", "In its magnetic order, a distortion strains the crystal by up to 0.7%, which is averaged out in the structure that is given."]}, "run_times": {"this_property": ["r²SCAN single point with electric field gradients, 2 runs (14 atoms, spin-polarised): 58 s (250 k-points) and 80 s (560 k-points) on 16 vCPUs (AMD EPYC).", "r²SCAN single point (14 atoms, 256 k-points, spin-polarised): 88 s on 16 vCPUs (AMD EPYC).", "Together these used 60 vCPU-minutes."]}}